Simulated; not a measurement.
{"material": "amorphous C₆₅B₂₇N₈ at 1.739 g/cm³", "nominal_atomic_percent": {"B": 27.0, "C": 65.0, "N": 8.0}, "how_its_cells_were_made": "Learned potentials (NEPs) cooled 6 melts of about 103 atoms (starting temperature 4000 K) at 8.8 K/ps, at the stated density. Of several coolings of each, the amorphous one of lowest energy was annealed by the learned potential PET-MAD. The amorphous ones were 1 from NEP89. VASP, in r²SCAN+rVV10 without spin, then relaxed each glass's atoms at 0 K. Springs hindered gas molecules from forming while it was hot. The density is an input. So fast a quench leaves far more dangling bonds than a real film has, and the composition may really crystallise or unmix.", "cell": "Number 1 of 1. One cell's values scatter about the glass's.", "atoms_in_the_cell": {"B": 28, "C": 67, "N": 8}, "structure": {"method": "A learned potential's quench, last relaxed in r²SCAN+rVV10 by our DFT code.", "cubic_cell_side_angstrom": 10.521, "positions_angstrom": {"B": [[9.79, 4.46, 2.77], [2.23, 8.06, 5.89], [0.18, 9.58, 6.69], [8.52, 9.48, 8.31], [0.16, 1.81, 0.2], [0.42, 4.17, 0.44], [3.26, 2.07, 7.73], [9.76, 8.25, 8.66], [1.73, 4.75, 1.75], [6.07, 7.51, 10.12], [4.1, 4.16, 9.1], [1.74, 0.59, 1.75], [5.11, 0.8, 10.04], [6.31, 3.66, 3.36], [4.27, 6.29, 8.45], [6.32, 5.27, 8.36], [6.28, 2.2, 1.14], [3.55, 10.35, 4.58], [3.82, 4.06, 3.05], [1.22, 0.79, 6.02], [0.83, 7.45, 2.35], [4.79, 5.26, 4.83], [1.25, 10.06, 9.93], [2.27, 6.32, 0.31], [0.42, 8.15, 0.15], [7.62, 4.15, 6.48], [2.47, 8.47, 1.49], [9.26, 2.19, 5.71]], "C": [[1.7, 6.75, 8.47], [1.77, 4.84, 0.12], [4.95, 6.48, 10.09], [0.26, 9.2, 4.47], [0.46, 6.05, 8.25], [1.55, 7.21, 3.62], [0.09, 10.43, 5.3], [6.13, 9.72, 3.22], [4.4, 3.02, 8.11], [9.77, 9.08, 3.41], [3.58, 9.89, 3.11], [0.64, 8.77, 9.31], [1.33, 8.18, 4.62], [1.5, 8.79, 7.04], [5.76, 2.0, 6.33], [1.83, 2.61, 7.83], [7.41, 6.38, 8.37], [7.13, 0.8, 4.71], [3.44, 7.01, 5.91], [6.11, 8.47, 0.77], [1.49, 8.19, 8.26], [9.47, 0.77, 5.11], [4.51, 6.43, 6.91], [3.93, 0.12, 9.57], [10.11, 8.29, 2.32], [8.42, 0.35, 4.3], [4.95, 0.01, 5.15], [6.1, 10.45, 4.43], [7.27, 7.46, 9.21], [8.55, 9.82, 3.39], [5.43, 3.13, 7.2], [2.76, 10.27, 9.65], [8.48, 8.79, 0.43], [0.82, 0.53, 0.51], [9.8, 6.76, 8.16], [8.3, 8.53, 9.47], [2.78, 6.0, 8.75], [8.67, 6.02, 7.79], [3.51, 1.08, 6.61], [7.38, 9.46, 2.6], [5.31, 5.47, 6.29], [2.74, 5.15, 2.84], [8.82, 4.81, 7.09], [2.61, 6.23, 3.72], [10.25, 2.8, 6.64], [1.63, 3.88, 8.35], [2.57, 4.56, 9.3], [2.47, 9.82, 2.19], [2.38, 1.88, 2.29], [6.19, 4.43, 7.05], [0.88, 2.06, 6.92], [9.7, 8.48, 0.98], [2.65, 0.51, 5.7], [3.21, 2.74, 2.6], [6.89, 1.93, 5.52], [7.76, 3.7, 4.12], [7.34, 8.93, 1.27], [10.05, 4.11, 7.17], [3.78, 6.79, 0.34], [5.17, 5.22, 9.35], [4.95, 8.62, 1.49], [4.86, 9.4, 2.65], [0.54, 4.67, 7.95], [3.8, 7.91, 1.14], [7.91, 2.98, 5.42], [4.85, 0.95, 6.16], [3.56, 6.25, 4.78]], "N": [[9.49, 9.38, 7.42], [1.43, 7.42, 0.95], [6.39, 2.94, 2.18], [6.1, 1.41, 0.07], [10.28, 3.02, 10.52], [5.07, 4.31, 3.8], [8.78, 4.23, 3.53], [0.26, 4.67, 1.88]]}}, "density": {"method": "It's an input.", "g_per_cm3": 1.74}, "pressure": {"method": "The static pressure at that density, in r²SCAN+rVV10 by our DFT code.", "known_error": "It was within 1.5 GPa of VASP's in 19 films. It depends on the quench, and isn't a prediction of a deposited film's stress.", "gpa": 2.9}, "thermal_conductivity": {"method": "Calculated by the harmonic theory of Allen and Feldman, in r²SCAN+rVV10 without spin, by our plane-wave PAW DFT code. That relaxed the cell's atoms again at its volume, to 0.003 eV/Å, and found its force constants by perturbation theory, at 500 eV and the k-point (¼, ¼, ¼). They were interpolated to 4×4×4 wavevectors. The long-ranged forces of the Born charges are left out in this cell, where the filled and empty levels at that k-point, which may be a defect's, lie within 0.5 eV, and the levels there are smeared by 0.05 eV. A mode's diffusivity sums its couplings to the others by the heat flux, and we gave that sum's delta function a Gaussian's standard deviation of 2.3 meV, which is four spacings of the lower half of the modes. The modes have Bose–Einstein statistics, and the structure is frozen at every temperature. Anharmonicity, the long free paths of sound waves, any electrons' heat and a film's interfaces are left out.", "known_error": "It failed its check, and can read far too low. For 17 films of silicon nitride, silicon and carbon at room temperature, it gave a median 0.7 of the measured value, and 0.4 to 1.0 for eight in ten. It told them apart no better than one constant does. Hydrogenated silicon came out at a third of the measured value, and a bulk diamond-like carbon at under a tenth. Three carbon films read 0.8 to 1.5 at room temperature, and 0.4 to 0.9 at 100 K.", "at_300_k_w_per_m_k": 1.51, "along_x_y_and_z_at_300_k_w_per_m_k": [1.84, 1.39, 1.32], "by_temperature_w_per_m_k": {"100 K": 0.387, "150 K": 0.679, "200 K": 0.983, "250 K": 1.27, "300 K": 1.51, "400 K": 1.9, "500 K": 2.15, "600 K": 2.33}}, "notes_on_the_results": {"remarks": ["5 of the 6 melts ended with crystallites or stacked layers, and are left out.", "The cells that count have small voids, as 2% of their volume lies over 2.5 Å from any atom."]}, "run_times": ["r²SCAN+rVV10 relaxation, perturbation theory and Allen–Feldman sums in our DFT code (103 atoms): 430 s on 16 vCPUs (AMD EPYC)."]}